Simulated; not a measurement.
{"formula": "Ca6Sb2AsP", "space_group": "P2_1/c", "property": "point defect", "of": {"defect": "O on As's site"}, "method": {"name": "HSE06 supercell at one k-point, with the atoms held where r²SCAN+rVV10 left them after a search in PBEsol, and corrected for its size", "program": "VASP 6.6.1, with our DFT code for the band gap and the permittivities, and pydefect 0.10.1 for the correction"}, "notes": ["Charges from +1 to −1 were calculated, in a supercell of 60 atoms whose images lie 10.8 Å apart. There, at one mean-value k-point, away from Γ, VASP relaxed eleven defect structures with PBEsol, and then, with r²SCAN+rVV10, the best at each charge that the defect held. A relaxation stops, often at its first step in the second functional, once it is predicted to gain under 4 meV more in the first or 8 meV in the second, and that gain is counted. One that runs out of steps may have up to 50 meV left. The size correction (after Kumagai and Oba) uses a static permittivity of 16 to 28 by axis.", "Only the nearest neighbours are listed, so longer bonds may be left out.", "The remaining notes are on the crystal's structure and ground state.", "The gap in r²SCAN+rVV10 is typically 20 to 30% too narrow, by our tests."], "caution": "Some of these results are doubtful; see the notes after them.", "values": {"host_band_gap_eV": 1.69, "stable_charges": [1, 0], "transition_levels": [{"charges": "+1/0", "above_valence_band_eV": null, "below_conduction_band_eV": null}]}, "structure": {"cell": {"a": 7.446, "b": 7.862, "c": 12.933, "beta": 125.13}, "sites": [["Ca", "4e", 0.1357, 0.1926, 0.4413], ["Ca", "4e", 0.251, 0.6976, 0.4402], ["Ca", "4e", 0.3712, 0.0525, 0.2526], ["Sb", "4e", 0.2296, 0.0696, 0.7498], ["As", "2a", 0, 0, 0], ["P", "2d", 0.5, 0, 0.5]], "relaxed_in": "r²SCAN+rVV10", "starting_structure": "a calculated one from the Alexandria database"}, "ground_state": {"method": "r²SCAN+rVV10", "program": "our DFT code", "energy_above_hull_meV_per_atom": 13, "magnetic_order": "none"}, "notes_on_the_results": {"notes": ["VASP then ran HSE06 on two of the defect's structures and on the perfect cell, with the atoms held. Those are the states that were stable in r²SCAN or might become so, and the hybrid hasn't tested any other charge. The valence-band top is the perfect cell's highest level, moved by r²SCAN's step from its k-point to the true top, and the gap of 1.7 eV is HSE06's by our DFT code. These values leave out spin–orbit coupling, which narrows the ground state's gap by 0.07 eV.", "A carrier that is widely spread in r²SCAN isn't shown to be localised in the hybrid. In so small a cell its exchange with itself and the size correction then make its level too deep, so that isn't settled.", "As the Fermi level rises through the gap, the defect's charge goes from +1 to 0. (+1/0) isn't settled, and came out 1.67 eV above the valence-band top and 0.02 eV below the conduction-band bottom. No negative state was found to be stable in the gap.", "Counting from the valence-band top, the study from r²SCAN+rVV10's energies, in the same gap, has (+1/0) not settled.", "At a charge of +1, it has 6 Ca at 2.46 to 2.70 Å, where As had 6 Ca at 2.84 to 2.88 Å, and 2 Ca atoms have moved 0.7 Å off their sites. At a charge of 0, with one unpaired electron and 73% of the atoms' spin on four Ca and one Sb, it has 4 Ca at 2.28 to 2.53 Å, where As had 6 Ca at 2.84 to 2.88 Å (of which 2 Ca are now 3.24 to 3.52 Å away), and lies 0.7 Å off the site.", "At a charge of 0 the structure wasn't relaxed in the hybrid, and may spread the electron too far in so polar a crystal, so its level may be deeper.", "At a charge of −1 the extra electrons spread widely from each of the search's usual starting structures that settled in PBEsol, whose conduction band lies too low. So four distorted starting structures were relaxed again at a k-point where that band lies 0.10 eV higher. None gave a settled structure with those electrons localised in the gap. A DX centre isn't ruled out."], "on_the_method": {"known_error": "Twenty donors' levels were 0.13 eV from measured ones on average, but the eight deeper than 0.1 eV were 0.3 off and the worst 1.2."}}, "run_times": {"this_property": ["Our DFT code, r²SCAN single point (20 atoms, 18 k-points): 20 s on 4 vCPUs (AMD EPYC).", "Our DFT code, r²SCAN single point (20 atoms, 72 k-points): 15 s on 16 vCPUs (AMD EPYC).", "Our DFT code, r²SCAN single point with band energies (20 atoms, 18 k-points, bands at 53 k-points): 15 s on 16 vCPUs (AMD EPYC).", "Our DFT code, r²SCAN single point with band energies (20 atoms, 18 k-points, bands at 5 k-points): 20 s on 4 vCPUs (AMD EPYC).", "Our DFT code, HSE06 single point (20 atoms, 24 k-points): 3.8 min on 32 vCPUs (AMD EPYC).", "Our DFT code, r²SCAN single point with band energies (20 atoms, 36 k-points, bands at 4 k-points): 11 s on 16 vCPUs (AMD EPYC).", "Our DFT code, r²SCAN DFPT Γ-point phonons, permittivity and Born charges with their ground state (20 atoms, 36 k-points, further k-points of its own for the field's response): 3.1 min on 16 vCPUs (Intel Xeon).", "pydefect, finite-size charge corrections, 15 runs: 2 to 5 s each on 4 vCPUs (AMD EPYC), summing to 40 s.", "Its runs, timed or not, include those on the perfect crystal, and the semilocal search for the defect's structures."]}}